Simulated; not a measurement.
{"formula": "NiRhF6", "space_group": "R-3", "property": "magnetic ground state among collinear orders", "method": {"name": "r²SCAN+U (U = 2.4 eV on Ni)", "program": "dft", "known_error": "On oxides and halides with a U in our tests, it told rightly whether a magnet has a net moment or is an antiferromagnet in 158 of 184, missed measured ordered moments by 0.3 μB on average, and gave an order to 10 of 11 that really have none. Its competing phases and elements may have used any of our builds. Put on one zero, their energies agreed within 0.13 meV per atom in nine of ten, but about one magnetic run in fifty ended in another state."}, "notes": ["The moments are spins alone, and a site's is that within a sphere whose radius is about 0.4 of its atom's shortest bond. That holds only a third to three quarters of a 4d or 5d ion's spin."], "caution": "Some of these results are doubtful; see the notes after them.", "structure": {"cell": {"a": 4.933, "c": 13.535}, "sites": [["Ni", "3a", 0, 0, 0], ["Rh", "3b", 0, 0, 0.5], ["F", "18f", 0.01, 0.3584, 0.2495]], "relaxed_in": "r²SCAN+U (U = 2.4 eV on Ni)", "starting_structure": "a calculated one from the Open Quantum Materials Database"}, "values": {"magnetic_order": "ferromagnetic", "kind_of_order_is_decided_in_this_method": true, "net_moment_μB_per_formula_unit": 3.0, "magnetisation_T": 0.37, "site_moments_μB": {"Ni": 1.76, "Rh": 0.6, "F": 0.07}, "list_of_orders": [{"order": "parallel spins", "energy_meV_per_magnetic_atom": 0}, {"order": "spins opposed in 1/4 of the Ni–Rh pairs at 3.63 Å and none of the Ni–Ni pairs at 4.93 Å", "energy_meV_per_magnetic_atom": 5.1}, {"order": "spins opposed in 1/3 of the Ni–Rh pairs at 3.63 Å and 2/3 of the Ni–Ni pairs at 4.93 Å", "energy_meV_per_magnetic_atom": 6.1}, {"order": "Ni opposed to Rh (spins opposed in all of the Ni–Rh pairs at 3.63 Å and none of the Ni–Ni pairs at 4.93 Å)", "energy_meV_per_magnetic_atom": 16.7}]}, "ground_state": {"method": "r²SCAN+U", "program": "dft", "energy_above_hull_meV_per_atom": 0}, "notes_on_the_results": {"notes": ["By their coarse meshes of k-points, the list's energies can be several meV off.", "The crystal's relaxation began in space group P-1 with 8 atoms in the primitive cell, and ended within 0.03 Å of the higher symmetry of space group R-3.", "This is the lowest state found from 13 collinear starts. The list's distances and energies, per Ni or Rh atom, are from rougher runs with fewer k-points, on the structure relaxed from parallel spins. With the two compared states relaxed and with the full k-points, the best other state of short period (spins opposed in 1/3 of the Ni–Rh pairs at 3.63 Å and 2/3 of Ni–Ni at 4.93 Å) lies 5.4 meV per Ni or Rh atom higher. An order that turns over less often, as with two layers up and two down, or unevenly, as with one spin in four, lies closer to parallel spins, at +4.8 meV per Ni or Rh atom with the full k-points, but isn't counted as the best other state. The list leaves out further states, from +9.8 up.", "The electrons with a U may settle in several states, and this is the lowest that a search found in this cell.", "The crystal has moments on Rh, which has no U, and in our tests on such compounds the gap in r²SCAN+U was typically a third of HSE06's.", "The ground state leaves out spin–orbit coupling, which is strong on Rh, and can change or remove the moments, and with them the order and any gap."]}}